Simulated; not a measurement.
{"formula": "PbZn4SiTeO10", "space_group": "Pnma", "property": "spin–orbit splittings at the band edges", "method": {"name": "r²SCAN with spin–orbit coupling", "program": "dft", "known_error": "In our tests on 11 semiconductors with no atom heavier than tellurium, r²SCAN's split-off energies were typically 5% under the measured ones (in Carrier and Wei, arXiv:cond-mat/0403409), while its gaps are usually too narrow, and its spin splittings have had only one test against measurement (Sakano et al., arXiv:1205.3005)."}, "notes": ["The bands, and so the gap, were made self-consistent with spin–orbit coupling, with no atom moved.", "The crystal has an inversion, which with time reversal keeps every level twofold, so no band's spins are split.", "The remaining notes are on the crystal's structure and ground state.", "The gap in r²SCAN is typically 20 to 30% too narrow, by our tests."], "values": {"r²SCAN_gap_without_the_coupling_eV": 3.19, "r²SCAN_gap_with_the_coupling_eV": 3.19, "valence_top_at": "Γ", "conduction_bottom_at": "Γ", "valence_spin_splitting_meV": 0, "valence_spin_splitting_coefficient_α_eV_Å": 0, "conduction_spin_splitting_meV": 0, "conduction_spin_splitting_coefficient_α_eV_Å": 0}, "structure": {"cell": {"a": 6.539, "b": 15.584, "c": 8.28}, "sites": [["Pb", "4c", 0.0566, 0.25, 0.0881], ["Zn", "8d", 0.0273, 0.5661, 0.6215], ["Zn", "8d", 0.2147, 0.6358, 0.271], ["Si", "4c", 0.0662, 0.25, 0.5108], ["Te", "4a", 0, 0, 0], ["O", "4c", 0.1948, 0.25, 0.3437], ["O", "4c", 0.22, 0.25, 0.668], ["O", "8d", 0.0247, 0.0858, 0.8296], ["O", "8d", 0.0255, 0.0896, 0.1581], ["O", "8d", 0.0834, 0.6664, 0.4813], ["O", "8d", 0.2075, 0.0148, 0.5058]], "relaxed_in": "r²SCAN", "starting_structure": "a calculated one from the Materials Project"}, "ground_state": {"method": "r²SCAN", "program": "dft", "energy_above_hull_meV_per_atom": 0, "magnetic_order": "none"}, "notes_on_the_results": {"notes": ["Without the coupling, neither edge is a threefold level that lies clear of the other bands, so no split-off energy is given."]}, "run_times": {"this_property": ["r²SCAN+SOC single point with band energies (68 atoms, 12 k-points, with a search for the band edges over many further k-points): 79 s on 16 vCPUs (Intel Xeon)."]}}